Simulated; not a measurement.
{"formula": "BaZnNiF7", "space_group": "P2_1/c", "property": "electric field gradients and quadrupole couplings", "method": {"name": "r²SCAN+U (U = 2.4 eV on Ni)", "program": "our DFT code", "known_error": "In our tests on 74 crystals, none a known magnet or with a U, 83 quadrupole couplings lay typically 10% from the measured ones, but small ones can be far off, and in four salts with nearly degenerate d orbitals Fe's Mössbauer splittings were mostly 1.6 to 3 times too large."}, "notes": ["The gradients are for atoms at rest. Vzz is the tensor's principal value of largest size. A coupling is the size of eQVzz/h, for the isotope's tabulated quadrupole moment Q (Stone, IAEA, INDC(NDS)-0833, 2021). A site's number counts its element's sites in the structure's order.", "The gradient at Ni is less sure than the known error says. In our repeats of gradients over 0.3 × 10²¹ V/m² that passed our other checks, our DFT code's and VASP's sizes differed by over a quarter at 17 of 48 sites of Ni and 12 of 44 of Ir, against 4% of all others.", "The gradients are those of the magnetic state, whose order, uneven filling of the orbitals or slight distortion can give a site a gradient or an asymmetry that the structure's symmetry forbids. Where it makes a site's atoms differ, the largest is given. An NQR line leaves out the hyperfine field of that order, which would split it.", "The remaining notes are on the crystal's structure and ground state.", "In our tests on five chlorides and bromides, the gap in r²SCAN with a U was up to 1.5 eV too narrow. We have tested no fluoride, whose gap may be several eV too narrow.", "r²SCAN+U can choose the wrong magnetic order, or give one to a crystal that really has none."], "caution": "The crystal's structure or ground state is in some doubt; see the notes after the results.", "values": {"sites": {"Ba": {"Vzz_1e21_V_per_m2": -6.33, "asymmetry": 0.63, "isotope": "137Ba", "quadrupole_coupling_size_MHz": 36.1, "highest_NQR_line_MHz": 19.2}, "Zn": {"Vzz_1e21_V_per_m2": 3.19, "asymmetry": 0.5, "Vzz_axis": "at 80° to its shortest bond (to F)", "isotope": "67Zn", "quadrupole_coupling_size_MHz": 9.4, "highest_NQR_line_MHz": 2.7}, "Ni": {"Vzz_1e21_V_per_m2": 11.8, "asymmetry": 0.78, "isotope": "61Ni", "quadrupole_coupling_size_MHz": 46.2, "highest_NQR_line_MHz": 25.3}, "F1": {"Vzz_1e21_V_per_m2": 11.0, "asymmetry": 0.35}, "F2": {"Vzz_1e21_V_per_m2": 6.41, "asymmetry": 0.52}, "F3": {"Vzz_1e21_V_per_m2": 10.2, "asymmetry": 0.65}, "F4": {"Vzz_1e21_V_per_m2": 16.5, "asymmetry": 0.07}, "F5": {"Vzz_1e21_V_per_m2": 19.7, "asymmetry": 0.15}, "F6": {"Vzz_1e21_V_per_m2": 13.6, "asymmetry": 0.53}, "F7": {"Vzz_1e21_V_per_m2": -5.8, "asymmetry": 0.77}}}, "structure": {"cell": {"a": 5.516, "b": 9.851, "c": 9.371, "beta": 92.44}, "sites": [["Ba", "4e", 0.24, 0.1859, 0.498], ["Zn", "4e", 0.1998, 0.6005, 0.309], ["Ni", "4e", 0.3045, 0.6138, 0.6878], ["F", "4e", 0.0283, 0.7044, 0.7519], ["F", "4e", 0.1277, 0.5455, 0.1167], ["F", "4e", 0.1298, 0.0519, 0.1295], ["F", "4e", 0.2451, 0.6878, 0.5126], ["F", "4e", 0.3758, 0.5468, 0.8598], ["F", "4e", 0.3971, 0.0563, 0.876], ["F", "4e", 0.4819, 0.7193, 0.2527]], "relaxed_in": "r²SCAN+U (U = 2.4 eV on Ni)", "starting_structure": "a calculated one from the Materials Project"}, "ground_state": {"method": "r²SCAN+U", "program": "our DFT code", "energy_above_hull_meV_per_atom": 14, "magnetic_order": "ferromagnetic", "kind_of_order_is_decided_in_this_method": false}, "notes_on_the_results": {"notes": ["The remaining notes are on the crystal's structure and ground state.", "The magnetic order is undecided, since the lowest states are too close to rank with confidence.", "The gap depends on the order: in r²SCAN+U and on the same k-points, another state, with opposed spins and no net moment, has a gap that is 0.10 eV wider.", "The electrons with a U may settle in several states, and this is the lowest that a search found in this cell."]}, "run_times": {"this_property": ["Our DFT code, r²SCAN+U single point with electric field gradients (40 atoms, 84 k-points, spin-polarised): 3.1 min on 16 vCPUs (Intel Xeon)."]}}